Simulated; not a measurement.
{"formula": "SrAg2SnSe2S2", "space_group": "C2", "property": "effective masses", "method": {"name": "r²SCAN+rVV10 without spin–orbit coupling or phonons, as the bare bands' conductivity masses, averaged over each edge's carriers at 300 K", "program": "The DFT code and BoltzTraP2 26.3.1"}, "notes": ["A carrier's mass is the harmonic mean over directions.", "The distance to the next band is the least at one k-point, among the states within 0.1 eV of the edge.", "Coordinates of k are in the reciprocal axes of the conventional cell.", "The remaining notes are on the crystal's structure and ground state.", "r²SCAN+rVV10 puts Cu's and Ag's filled d levels too high, so such a compound's gap is typically 0.6 to 1.1 eV too narrow, and can close."], "caution": "Some of these results are doubtful; see the notes after them.", "values": {"electron_mass_mₑ": 0.28, "electron_masses_by_direction_mₑ": {"at 3° from c": 0.2, "along b": 0.31, "at 3° from the normal to the bc plane": 0.45}, "electron_density_of_states_mass_mₑ": 0.29, "effective_density_of_conduction_states_at_300_K_per_cm3": 3.9e+18, "conduction_bottom_at": "Γ", "distance_to_the_next_conduction_band_eV": 1.32, "hole_mass_mₑ": 0.4, "hole_masses_by_direction_mₑ": {"along b": 0.3, "along c": 0.31, "normal to the bc plane": 0.95}, "hole_density_of_states_mass_mₑ": 0.43, "effective_density_of_valence_states_at_300_K_per_cm3": 7.1e+18, "valence_top_at": "zone-boundary point k = (1, 0, 0)", "distance_to_the_next_valence_band_eV": 1.9}, "structure": {"cell": {"a": 10.554, "b": 7.187, "c": 7.034, "beta": 131.59}, "sites": [["Ag", "4c", 0.1876, 0, 0.1737], ["Sr", "2a", 0, 0.4975, 0], ["Sn", "2b", 0, 0.0155, 0.5], ["Se", "4c", 0.1779, 0.803, 0.4721], ["S", "4c", 0.1775, 0.2027, 0.8786]], "relaxed_in": "r²SCAN+rVV10", "starting_structure": "a calculated one from the Open Quantum Materials Database"}, "ground_state": {"method": "r²SCAN+rVV10", "program": "dft", "energy_above_hull_meV_per_atom": 25, "magnetic_order": "none"}, "notes_on_the_results": {"notes": ["The gap of these bands, 0.31 eV, is well under HSE06's with spin–orbit coupling, 0.81, so a light band's mass is probably too light."], "on_the_method": {"known_error": "These bands' gap is far from HSE06's, which our tests don't cover, and a light band's mass can then be off by a factor of two or more."}}, "run_times": {"this_property": ["r²SCAN+rVV10 single point with band energies, 6 runs (8 atoms, 108 k-points): from 11 s (bands at 78 k-points) to 20 s (bands at 320 k-points) on 16 vCPUs, summing to 93 s.", "BoltzTraP2, band interpolation and Boltzmann transport (8 atoms, 2 bands, 580 irreducible k-points): 40 s on 4 vCPUs (AMD EPYC).", "Together these used 27 vCPU-minutes."]}}